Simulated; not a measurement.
{"formula": "SiTe", "space_group": "Cm", "property": "spin–orbit splittings at the band edges", "method": {"name": "r²SCAN with spin–orbit coupling", "program": "dft", "known_error": "In our tests on 11 semiconductors with no atom heavier than tellurium, r²SCAN's split-off energies were typically 5% under the measured ones (in Carrier and Wei, arXiv:cond-mat/0403409), while its gaps are usually too narrow, and its spin splittings have had only one test against measurement (Sakano et al., arXiv:1205.3005)."}, "notes": ["The bands, and so the gap, were made self-consistent with spin–orbit coupling, with no atom moved.", "Coordinates of k are in the reciprocal axes of the conventional cell.", "The remaining notes are on the crystal's structure and ground state.", "Without spin–orbit coupling, a narrow gap in r²SCAN+rVV10 of a compound of Sb, Te, Hg or Tl can be too wide as well as too narrow."], "caution": "The crystal's structure or ground state is in some doubt; see the notes after the results.", "structure": {"cell": {"a": 4.872, "b": 13.994, "c": 4.088, "beta": 118.09}, "sites": [["Si", "2a", 0, 0, 0], ["Si", "2a", 0.2804, 0, 0.6528], ["Te", "4b", 0.1362, 0.3577, 0.7643]], "relaxed_in": "r²SCAN+rVV10", "starting_structure": "a calculated one from the Alexandria database"}, "values": {"r²SCAN_gap_without_the_coupling_eV": 0.66, "r²SCAN_gap_with_the_coupling_eV": 0.61, "valence_top_at": "near k = (0.51, 0, −0.1)", "conduction_bottom_at": "near k = (0.24, 1, 0)", "valence_spin_splitting_meV": 6, "conduction_spin_splitting_meV": 63}, "measured": ["Measured on SiTe (amorphous): optical gap 1.24 eV (mobility edge to mobility edge transition, pump-probe reflectivity)."], "ground_state": {"method": "r²SCAN+rVV10", "program": "dft", "energy_above_hull_meV_per_atom": 113, "magnetic_order": "none"}, "notes_on_the_results": {"notes": ["Without the coupling, neither edge is a threefold level that lies clear of the other bands, so no split-off energy is given.", "Spins at the valence edge: the band's two branches lie 6.2 meV apart. The edge is a valley away from the k-points at which time reversal makes them meet, so it has no linear coefficient. Of such points the band comes nearest to the edge at the zone-boundary point k = (0.5, 0.5, 0), 185 meV lower, near which its branches part by 2αk, with α of 0.18 eV Å roughly along [3 0 1] and next to nothing across it.", "Spins at the conduction edge: the band's two branches lie 63 meV apart, with their spins along [0 1 0]. The edge is a valley away from the k-points at which time reversal makes them meet, so it has no linear coefficient. Of such points the band comes nearest to the edge at the zone-boundary point k = (0, 1, 0), 112 meV higher, near which its branches part by 2αk, with α of 0.12 eV Å roughly along [2 0 1], 0.08 along [0 1 0], and next to nothing at right angles to both.", "The remaining notes are on the crystal's structure and ground state.", "Another structure of this formula, one from Alexandria in space group Cmc2_1, lies 55 meV per atom below the crystal."]}, "run_times": {"this_property": ["r²SCAN single point, 2 runs (4 atoms): 7 s (90 k-points) and 12 s (320 k-points) on 4 vCPUs (AMD EPYC).", "r²SCAN single point with band energies, 4 runs (4 atoms, 189 k-points): from 8 s (bands at 30 k-points) to 20 s (bands at 304 k-points) on 4 vCPUs (AMD EPYC), summing to 49 s.", "r²SCAN+SOC single point with band energies (4 atoms, 120 k-points, with a search for the band edges over many further k-points): 15 s on 16 vCPUs (AMD EPYC).", "Together these used 8.5 vCPU-minutes."]}}